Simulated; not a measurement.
{"formula": "Mg2HgCdS4", "space_group": "I-42m", "property": "relaxed structure and formation energy", "method": {"name": "r²SCAN", "program": "dft", "known_error": "On compounds other than oxides and halides in our tests, it missed measured formation enthalpies by 0.06 eV per atom and volumes by 1.6% on average. Its competing phases and elements may have used any of our builds. Put on one zero, their energies agreed within 0.13 meV per atom in nine of ten, but about one magnetic run in fifty ended in another state."}, "notes": ["A learned potential took the relaxation's first steps, and DFT finished it. No distortion of lower symmetry was looked for, except any that an order of spins or orbitals brings, so the crystal may be unstable against one.", "The values with spin–orbit coupling rest on a further run, with no atom moved. All the others leave it out.", "The hull is built from a list of measured and predicted phases of these elements, in the same method. Most of those were relaxed by a learned potential and then loosely by DFT, which in a few left the potential's cell as it was.", "Our list of phases has no other structure of this formula, so none was compared.", "The gap in r²SCAN is typically 20 to 30% too narrow, by our tests."], "values": {"formation_energy_eV_per_atom": -1.073, "energy_above_hull_meV_per_atom": 27, "cohesive_energy_eV_per_atom": 3.17, "band_gap_eV": 2.03, "gap_is_direct": true, "least_direct_gap_eV": 2.03, "density_g_per_cm3": 4.22, "volume_Å3_per_atom": 24.12, "magnetic_order": "none", "formation_energy_with_spin_orbit_eV_per_atom": -1.077, "band_gap_with_spin_orbit_eV": 2.02, "least_direct_gap_with_spin_orbit_eV": 2.02, "dimensions_of_bonding": 3, "is_polar": false, "nearest_neighbours_Å": {"Mg–S": 2.45, "Cd–S": 2.54, "Hg–S": 2.57}, "neighbours": {"Mg": "4 S at 2.45 Å [MgS₄ tetrahedron]", "Hg": "4 S at 2.57 Å [HgS₄ tetrahedron]", "Cd": "4 S at 2.54 Å [CdS₄ tetrahedron]", "S": "2 Mg at 2.45 Å, 1 Cd at 2.54 Å and 1 Hg at 2.57 Å"}, "lowest_mixture_of_other_formulas": [{"formula": "MgS", "space_group": "Fm-3m", "share_of_atoms": 0.5, "formation_energy_eV_per_atom": -1.677, "structure_is_from": "the Materials Project"}, {"formula": "CdS", "space_group": "P6_3mc", "share_of_atoms": 0.25, "formation_energy_eV_per_atom": -0.81, "structure_is_from": "the Materials Project"}, {"formula": "HgS", "space_group": "P3_221", "share_of_atoms": 0.25, "formation_energy_eV_per_atom": -0.24, "structure_is_from": "the Materials Project"}], "energy_above_that_mixture_meV_per_atom": 27}, "structure": {"cell": {"a": 5.799, "c": 11.475}, "sites": [["Mg", "4d", 0, 0.5, 0.25], ["Hg", "2a", 0, 0, 0], ["Cd", "2b", 0, 0, 0.5], ["S", "8i", 0.2479, 0.2479, 0.3673]], "relaxed_in": "r²SCAN", "before_relaxation": {"source": "a calculated one from the Alexandria database", "space_group": "I-42m", "cell": {"a": 5.843, "c": 11.57}, "sites": [["Mg", "4d", 0, 0.5, 0.25], ["Hg", "2a", 0, 0, 0], ["Cd", "2b", 0, 0, 0.5], ["S", "8i", 0.2477, 0.2477, 0.3669]]}}, "notes_on_the_results": {"notes": ["Through its 4 S, Mg shares corners with 4 Mg (Mg–S–Mg 113°), 4 Hg and 4 Cd. Through its 4 S, Hg shares corners with 8 Mg and 4 Cd. Through its 4 S, Cd shares corners with 8 Mg and 4 Hg.", "The formation energy is relative to hcp Mg, solid Hg, hcp Cd and orthorhombic S₈.", "No moments survive from a start with parallel spins.", "The band gap is direct, at Γ."]}, "run_times": {"relaxation_and_ground_state": ["The learned potential PET-MAD, first guess at the structure, which DFT may not use (8 atoms): 13 s on 4 vCPUs (AMD EPYC).", "r²SCAN single point, 3 runs (8 atoms): from 7 s (32 k-points) to 11 s (200 k-points) on 4 vCPUs (AMD EPYC), summing to 28 s.", "r²SCAN relaxation (8 atoms, 75 k-points, 4 steps): 9 s on 4 vCPUs (AMD EPYC).", "r²SCAN single point with band energies, 2 runs (8 atoms, 75 k-points): 7 s (bands at 3 k-points) and 13 s (bands at 49 k-points) on 4 vCPUs (AMD EPYC).", "r²SCAN+SOC single point with band energies (8 atoms, 32 k-points, bands at 7 k-points): 16 s on 4 vCPUs (AMD EPYC).", "Together these used 5.7 vCPU-minutes."]}}